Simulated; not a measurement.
{"material": "Cd on Ga₂AsP(110)", "family": "semiconductors under one contact", "design": {"semiconductor": "Ga2AsP", "face": "(110)", "contact": "Cd"}, "name": "Cd on Ga₂AsP(110)", "semiconductor": "Ga2AsP", "semiconductor_face": "(110)", "contact": "Cd", "contact_structure": "hcp", "contact_space_group": "P6_3/mmc", "spin": "none, so any magnetic order is left out", "terminating_element": null, "segregated_element": null, "method": "Periodic cells of alternating semiconductor and contact, each with two interfaces and its own orientation of the contact, which takes the strain. The learned potential PET-MAD chose each cell's endings and arrangement. Our DFT code then relaxed all but the semiconductor's middle in r²SCAN (PAW, 480 eV). A barrier joins r²SCAN's Fermi level to the bulk's HSE06 band edges through the electrostatic potential in that middle, with spin–orbit coupling in the valence edge. It and the interface energy are means of the cell's two interfaces. The interface energy is against the bulk semiconductor and the strained contact, whose strain energy is the learned potential's, at the chemical potentials given, and against the pure element for any added atoms. A relaxation has settled once its forces are under 0.12 eV/Å and the next step promises under 0.03 eV, or once they are under 0.35 eV/Å and two steps have gained under 0.03 eV.", "check_against_measurements": {"summary": "The calculated electron barriers were compared with 84 published values, for cleanly laid metals and a few silicides on 16 semiconductors, and their difference between two semiconductors under one contact was 0.42 eV off (root mean square), or 0.38 eV without two partly finished cases. Diamond, SiC, GaN and ZnO were then set aside, as their barriers had been 0.6 to 1.2 eV off in separate checks of changing the contact, and on the other eleven it was 0.30 eV off, against 0.58 eV for predicting none, with barriers that were 0.16 eV too low on average, and nearly 0.4 eV on ZnS, ZnTe and CdTe. The difference between two contacts on one III–V crystal was worse than predicting none, and so was that between two nitrides or other such compounds on Si or Ge. On Ge, counting a later comparison, six of the seven contacts that were calculated under 0.35 eV measure 0.49 to 0.60. The ordered alloys, InAs, GaSb, AlSb, AlP, BP, BAs, BeTe, CdSe, the polar faces of CdS, compound contacts on any of these but Si and Ge, hole barriers, interface energies and the effect of changing the face are unchecked.", "properties": {"electron barrier": {"bar": "missed, with an error in a change of 0.42 eV, against a bar of 0.40 and 1.50 for predicting no change, once two partly finished cases are counted", "least_change_taken_as_resolved": "0.45 eV"}}, "failed": {"a barrier's change between two contacts on one III–V crystal": "an error in a change of 0.22 eV, against a bar of 0.40 and 0.17 for predicting no change", "a barrier's change between two nitrides or other such compounds on Si or Ge": "an error in a change of 0.36 eV, against a bar of 0.40 and 0.26 for predicting no change"}}, "notes": ["arsenic's chemical potential is against its layers as r²SCAN relaxed them, which lie much further apart than in grey arsenic", "every interface is clean and at 0 K; the search lets the outer 3 to 4 Å of each crystal mix, which for a reactive metal can take up most or all of the contact, as that may be only 11 Å thick", "the search is short and can miss the lowest arrangement, and the barriers have no image lowering or band bending", "the k-mesh is shifted to leave out the zone's centre, so states at a band's very edge aren't sampled; a negative barrier means that the Fermi level lies in the band, and its size is rough", "VASP supplied the band edges' small steps from the k-mesh to the true extrema, and the spin–orbit shift", "Ga₂AsP is an ordered crystal, which stands for the alloy with equal parts"], "caution": "Some of these results are doubtful; see the notes after them.", "electron_barrier_eV": 1.24, "hole_barrier_eV": 0.57, "hse06_band_gap_eV": 1.81, "interface_energy_J_per_m2": 0.72, "values_are": "means over the cells", "cells_without_a_result": 0, "barrier_standard_error_eV": 0.07, "barrier_standard_error_is": "from the 0.14 eV by which such a contact's cells usually scatter", "chemical_potentials_against_the_elements_eV": {"Ga": -0.32, "As": -0.64, "P": -0.64, "Cd": 0.0}, "cells": [{"contact_face": "(10-10)", "contact_strains_percent": [6.0, -3.8], "area_angstrom2": 87.4, "formula": "As28Cd46Ga52P24", "electron_barrier_eV": 1.3, "hole_barrier_eV": 0.5, "interface_energy_J_per_m2": 0.68, "k_mesh": [6, 2, 1], "largest_force_eV_per_angstrom": 0.061, "relaxation_settled": true, "thickest_mixed_layer_angstrom": 0.0, "contact_atoms": 46, "contact_atoms_over_3.6_angstrom_from_the_semiconductors": 30, "structure_from_the_learned_potential": {"lattice_angstrom": [[0.0, 5.561, 0.0], [-15.722, 0.0, 0.0], [3.983, 2.795, 38.131]], "species": ["Cd", "Cd", "Cd", "Cd", "Cd", "Cd", "Cd", "Cd", "Cd", "Cd", "Cd", "Cd", "Cd", "Ga", "As", "As", "Ga", "Ga", "Ga", "As", "As", "P", "P", "P", "P", "Ga", "Ga", "Ga", "Ga", "Ga", "Ga", "Ga", "Ga", "As", "As", "As", "As", "Ga", "P", "Ga", "P", "Ga", "P", "Ga", "P", "As", "Ga", "As", "Ga", "As", "Ga", "As", "Ga", "Ga", "P", "Ga", "P", "Ga", "P", "Ga", "P", "As", "Ga", "As", "Ga", "As", "Ga", "As", "Ga", "Ga", "P", "Ga", "P", "Ga", "P", "Ga", "P", "As", "Ga", "As", "Ga", "As", "Ga", "As", "Ga", "Ga", "P", "Ga", "P", "Ga", "P", "Ga", "P", "As", "As", "As", "As", "Ga", "Ga", "Ga", "Ga", "Ga", "Ga", "Ga", "Ga", "P", "P", "P", "P", "As", "As", "Ga", "Ga", "As", "Ga", "As", "Ga", "Cd", "Cd", "Cd", "Cd", "Cd", "Cd", "Cd", "Cd", "Cd", "Cd", "Cd", "Cd", "Cd", "Cd", "Cd", "Cd", "Cd", "Cd", "Cd", "Cd", "Cd", "Cd", "Cd", "Cd", "Cd", "Cd", "Cd", "Cd", "Cd", "Cd", "Cd", "Cd", "Cd"], "cartesian_positions_angstrom": [[-9.862, 4.652, -16.259], [-6.37, 4.936, -16.107], [-13.227, 4.978, -16.167], [-0.451, 5.221, -16.095], [-3.398, 5.127, -16.03], [-6.623, 2.437, -14.479], [-13.002, 2.516, -14.486], [-9.799, 2.35, -14.41], [-1.958, 1.478, -14.256], [-8.245, 5.472, -13.95], [-11.432, 5.536, -13.926], [-14.839, 0.55, -13.579], [-4.773, 0.52, -13.558], [-1.95, 2.789, -11.951], [-15.696, 4.263, -11.884], [-3.934, 4.246, -11.864], [-13.815, 2.723, -11.795], [-5.823, 2.712, -11.798], [-9.817, 2.73, -11.699], [-11.798, 4.147, -11.759], [-7.834, 4.144, -11.756], [-1.959, 1.453, -9.911], [-13.767, 1.39, -9.826], [-5.875, 1.388, -9.823], [-9.821, 1.338, -9.807], [-0.021, 5.614, -9.859], [-3.898, 5.616, -9.852], [-7.827, 5.595, -9.8], [-11.816, 5.597, -9.8], [-1.96, 2.734, -7.894], [-5.873, 2.743, -7.861], [-9.821, 2.726, -7.858], [-13.77, 2.742, -7.862], [-0.009, 4.186, -7.879], [-3.912, 4.186, -7.875], [-7.851, 4.159, -7.846], [-11.792, 4.159, -7.846], [-11.795, 0.048, -5.892], [-13.763, 1.389, -5.898], [-7.854, 0.048, -5.892], [-9.825, 1.383, -5.893], [-3.92, 0.045, -5.9], [-5.886, 1.389, -5.898], [-0.006, 0.044, -5.901], [-1.963, 1.398, -5.91], [-11.791, 4.171, -3.931], [-13.756, 2.732, -3.931], [-7.861, 4.171, -3.931], [-9.826, 2.732, -3.931], [-3.93, 4.171, -3.931], [-5.896, 2.732, -3.931], [0.0, 4.171, -3.931], [-1.965, 2.732, -3.931], [-11.791, 0.049, -1.965], [-13.756, 1.39, -1.965], [-7.861, 0.049, -1.965], [-9.826, 1.39, -1.965], [-3.93, 0.049, -1.965], [-5.896, 1.39, -1.965], [0.0, 0.049, -1.965], [-1.965, 1.39, -1.965], [-11.791, 4.171, 0.0], [-13.756, 2.732, 0.0], [-7.861, 4.171, 0.0], [-9.826, 2.732, 0.0], [-3.93, 4.171, 0.0], [-5.896, 2.732, 0.0], [0.0, 4.171, 0.0], [-1.965, 2.732, 0.0], [-11.791, 0.049, 1.965], [-13.756, 1.39, 1.965], [-7.861, 0.049, 1.965], [-9.826, 1.39, 1.965], [-3.93, 0.049, 1.965], [-5.896, 1.39, 1.965], [0.0, 0.049, 1.965], [-1.965, 1.39, 1.965], [-11.791, 4.171, 3.931], [-13.756, 2.732, 3.931], [-7.861, 4.171, 3.931], [-9.826, 2.732, 3.931], [-3.93, 4.171, 3.931], [-5.896, 2.732, 3.931], [0.0, 4.171, 3.931], [-1.965, 2.732, 3.931], [-11.79, 0.045, 5.894], [-13.76, 1.381, 5.891], [-7.856, 0.043, 5.901], [-9.822, 1.386, 5.896], [-3.941, 0.043, 5.902], [-5.899, 1.395, 5.908], [-0.008, 0.047, 5.892], [-1.976, 1.387, 5.897], [-0.01, 4.155, 7.844], [-11.79, 4.154, 7.849], [-7.851, 4.181, 7.878], [-3.948, 4.183, 7.88], [-9.813, 2.737, 7.86], [-1.988, 2.739, 7.862], [-13.761, 2.72, 7.857], [-5.898, 2.73, 7.892], [-11.774, 5.584, 9.808], [-0.038, 5.591, 9.798], [-7.839, 5.608, 9.856], [-3.962, 5.606, 9.862], [-13.764, 1.329, 9.805], [-9.819, 1.374, 9.818], [-1.988, 1.386, 9.826], [-5.901, 1.444, 9.905], [-11.79, 4.133, 11.767], [-0.029, 4.135, 11.751], [-13.776, 2.712, 11.703], [-9.773, 2.71, 11.778], [-7.884, 4.241, 11.87], [-2.048, 2.713, 11.803], [-3.927, 4.255, 11.887], [-5.901, 2.779, 11.944], [-3.035, 0.549, 13.554], [-8.726, 0.498, 13.584], [-15.209, 5.548, 13.858], [-12.045, 5.476, 13.988], [-5.898, 1.467, 14.239], [-13.667, 2.366, 14.414], [-1.169, 2.487, 14.47], [-10.505, 2.504, 14.471], [-7.253, 5.028, 15.996], [-1.36, 5.054, 16.07], [-4.313, 5.308, 16.102], [-10.216, 4.894, 16.175], [-13.738, 4.675, 16.258], [-2.81, 2.536, 16.916], [-5.716, 2.635, 16.984], [-8.638, 2.289, 16.726], [-12.064, 1.978, 16.877], [-15.34, 2.05, 16.9], [-2.658, 5.333, 18.751], [-5.807, 5.251, 18.747], [-8.907, 5.337, 18.729], [-12.033, 5.114, 18.612], [-15.318, 5.173, 18.643], [-4.17, 2.338, 19.546], [-7.441, 2.374, 19.448], [-10.519, 2.537, 19.322], [-13.671, 2.497, 19.361], [-1.057, 2.577, 19.447], [-4.19, 4.833, 21.23], [-7.441, 4.779, 21.236], [-10.727, 5.216, 21.27], [-13.64, 5.442, 21.135], [-0.842, 5.18, 21.333]]}, "structure_relaxed_in_r2scan": {"lattice_angstrom": [[0.0, 5.561, 0.0], [-15.722, 0.0, 0.0], [3.968, 2.854, 38.307]], "species": ["Cd", "Cd", "Cd", "Cd", "Cd", "Cd", "Cd", "Cd", "Cd", "Cd", "Cd", "Cd", "Cd", "Ga", "As", "As", "Ga", "Ga", "Ga", "As", "As", "P", "P", "P", "P", "Ga", "Ga", "Ga", "Ga", "Ga", "Ga", "Ga", "Ga", "As", "As", "As", "As", "Ga", "P", "Ga", "P", "Ga", "P", "Ga", "P", "As", "Ga", "As", "Ga", "As", "Ga", "As", "Ga", "Ga", "P", "Ga", "P", "Ga", "P", "Ga", "P", "As", "Ga", "As", "Ga", "As", "Ga", "As", "Ga", "Ga", "P", "Ga", "P", "Ga", "P", "Ga", "P", "As", "Ga", "As", "Ga", "As", "Ga", "As", "Ga", "Ga", "P", "Ga", "P", "Ga", "P", "Ga", "P", "As", "As", "As", "As", "Ga", "Ga", "Ga", "Ga", "Ga", "Ga", "Ga", "Ga", "P", "P", "P", "P", "As", "As", "Ga", "Ga", "As", "Ga", "As", "Ga", "Cd", "Cd", "Cd", "Cd", "Cd", "Cd", "Cd", "Cd", "Cd", "Cd", "Cd", "Cd", "Cd", "Cd", "Cd", "Cd", "Cd", "Cd", "Cd", "Cd", "Cd", "Cd", "Cd", "Cd", "Cd", "Cd", "Cd", "Cd", "Cd", "Cd", "Cd", "Cd", "Cd"], "cartesian_positions_angstrom": [[-9.853, 4.712, -16.325], [-6.305, 4.95, -16.095], [-13.283, 4.985, -16.147], [-0.466, 5.252, -16.11], [-3.386, 5.104, -16.032], [-6.64, 2.442, -14.441], [-12.983, 2.503, -14.453], [-9.788, 2.307, -14.409], [-1.966, 1.492, -14.246], [-8.201, 5.456, -13.958], [-11.436, 5.511, -13.933], [-14.905, 0.602, -13.554], [-4.726, 0.568, -13.54], [-1.965, 2.772, -11.928], [-15.702, 4.254, -11.88], [-3.95, 4.241, -11.856], [-13.812, 2.727, -11.76], [-5.846, 2.716, -11.761], [-9.825, 2.706, -11.699], [-11.796, 4.139, -11.738], [-7.855, 4.139, -11.731], [-1.963, 1.45, -9.889], [-13.773, 1.384, -9.808], [-5.878, 1.382, -9.803], [-9.827, 1.339, -9.792], [-0.028, 5.612, -9.856], [-3.901, 5.612, -9.846], [-7.836, 5.605, -9.788], [-11.817, 5.605, -9.791], [-1.964, 2.735, -7.887], [-5.876, 2.743, -7.855], [-9.826, 2.731, -7.852], [-13.775, 2.743, -7.856], [-0.013, 4.186, -7.875], [-3.915, 4.185, -7.869], [-7.854, 4.157, -7.841], [-11.798, 4.157, -7.844], [-11.796, 0.051, -5.89], [-13.763, 1.391, -5.896], [-7.856, 0.051, -5.89], [-9.826, 1.386, -5.891], [-3.922, 0.049, -5.896], [-5.888, 1.39, -5.895], [-0.007, 0.048, -5.899], [-1.964, 1.398, -5.906], [-11.791, 4.171, -3.931], [-13.756, 2.732, -3.931], [-7.861, 4.171, -3.931], [-9.826, 2.732, -3.931], [-3.93, 4.171, -3.931], [-5.896, 2.732, -3.931], [0.0, 4.171, -3.931], [-1.965, 2.732, -3.931], [-11.791, 0.049, -1.965], [-13.756, 1.39, -1.965], [-7.861, 0.049, -1.965], [-9.826, 1.39, -1.965], [-3.93, 0.049, -1.965], [-5.896, 1.39, -1.965], [0.0, 0.049, -1.965], [-1.965, 1.39, -1.965], [-11.791, 4.171, 0.0], [-13.756, 2.732, 0.0], [-7.861, 4.171, 0.0], [-9.826, 2.732, 0.0], [-3.93, 4.171, 0.0], [-5.896, 2.732, 0.0], [0.0, 4.171, 0.0], [-1.965, 2.732, 0.0], [-11.791, 0.049, 1.965], [-13.756, 1.39, 1.965], [-7.861, 0.049, 1.965], [-9.826, 1.39, 1.965], [-3.93, 0.049, 1.965], [-5.896, 1.39, 1.965], [0.0, 0.049, 1.965], [-1.965, 1.39, 1.965], [-11.791, 4.171, 3.931], [-13.756, 2.732, 3.931], [-7.861, 4.171, 3.931], [-9.826, 2.732, 3.931], [-3.93, 4.171, 3.931], [-5.896, 2.732, 3.931], [0.0, 4.171, 3.931], [-1.965, 2.732, 3.931], [-11.788, 0.051, 5.887], [-13.758, 1.384, 5.887], [-7.854, 0.048, 5.894], [-9.82, 1.388, 5.89], [-3.939, 0.048, 5.895], [-5.896, 1.397, 5.902], [-0.007, 0.052, 5.886], [-1.974, 1.39, 5.892], [-0.01, 4.156, 7.833], [-11.787, 4.154, 7.837], [-7.848, 4.181, 7.864], [-3.946, 4.186, 7.868], [-9.809, 2.742, 7.845], [-1.988, 2.744, 7.85], [-13.759, 2.73, 7.844], [-5.896, 2.734, 7.878], [-11.771, 5.602, 9.781], [-0.03, 5.608, 9.774], [-7.831, 5.611, 9.838], [-3.96, 5.611, 9.847], [-13.759, 1.337, 9.78], [-9.811, 1.374, 9.786], [-1.985, 1.387, 9.799], [-5.896, 1.449, 9.876], [-11.789, 4.134, 11.724], [-0.008, 4.144, 11.713], [-13.766, 2.705, 11.682], [-9.776, 2.718, 11.726], [-7.884, 4.242, 11.849], [-2.025, 2.725, 11.754], [-3.917, 4.252, 11.864], [-5.899, 2.77, 11.91], [-3.096, 0.585, 13.532], [-8.66, 0.575, 13.531], [-15.278, 5.55, 13.855], [-12.044, 5.458, 13.968], [-5.9, 1.474, 14.207], [-13.684, 2.327, 14.382], [-1.172, 2.49, 14.415], [-10.55, 2.485, 14.396], [-7.25, 4.991, 15.936], [-1.43, 5.05, 16.037], [-4.339, 5.365, 16.114], [-10.176, 4.907, 16.127], [-13.746, 4.751, 16.283], [-2.767, 2.445, 16.9], [-5.69, 2.611, 16.963], [-8.633, 2.232, 16.654], [-12.045, 2.068, 16.869], [-15.334, 2.12, 16.898], [-2.689, 5.214, 18.79], [-5.807, 5.215, 18.828], [-8.881, 5.278, 18.75], [-11.993, 5.11, 18.676], [-15.355, 5.156, 18.72], [-4.123, 2.338, 19.607], [-7.475, 2.38, 19.48], [-10.536, 2.447, 19.4], [-13.663, 2.46, 19.41], [-1.034, 2.47, 19.528], [-4.172, 4.948, 21.361], [-7.457, 4.87, 21.368], [-10.679, 5.194, 21.386], [-13.632, 5.441, 21.278], [-0.872, 5.152, 21.493]]}}, {"contact_face": "(0001)", "contact_strains_percent": [5.5, -1.1], "area_angstrom2": 87.4, "formula": "As28Cd59Ga52P24", "electron_barrier_eV": 1.25, "hole_barrier_eV": 0.56, "interface_energy_J_per_m2": 0.8, "k_mesh": [4, 2, 1], "largest_force_eV_per_angstrom": 0.062, "relaxation_settled": true, "thickest_mixed_layer_angstrom": 0.0, "contact_atoms": 59, "contact_atoms_over_3.6_angstrom_from_the_semiconductors": 43, "structure_from_the_learned_potential": {"lattice_angstrom": [[7.861, 0.0, 0.0], [0.0, 11.122, 0.0], [3.599, -3.16, 41.142]], "species": ["Cd", "Cd", "Cd", "Cd", "Cd", "Cd", "Cd", "Cd", "Cd", "Cd", "Cd", "Cd", "Cd", "Cd", "Cd", "Cd", "Cd", "Cd", "Cd", "Ga", "As", "As", "Ga", "As", "As", "Ga", "Ga", "P", "P", "P", "P", "Ga", "Ga", "Ga", "Ga", "Ga", "Ga", "Ga", "Ga", "As", "As", "As", "As", "Ga", "P", "Ga", "P", "Ga", "P", "Ga", "P", "As", "Ga", "As", "Ga", "As", "Ga", "As", "Ga", "Ga", "P", "Ga", "P", "Ga", "P", "Ga", "P", "As", "Ga", "As", "Ga", "As", "Ga", "As", "Ga", "Ga", "P", "Ga", "P", "Ga", "P", "Ga", "P", "As", "Ga", "As", "Ga", "As", "Ga", "As", "Ga", "Ga", "P", "Ga", "P", "Ga", "P", "Ga", "P", "As", "As", "As", "As", "Ga", "Ga", "Ga", "Ga", "Ga", "Ga", "Ga", "Ga", "P", "P", "P", "P", "Ga", "As", "Ga", "Ga", "As", "As", "As", "Ga", "Cd", "Cd", "Cd", "Cd", "Cd", "Cd", "Cd", "Cd", "Cd", "Cd", "Cd", "Cd", "Cd", "Cd", "Cd", "Cd", "Cd", "Cd", "Cd", "Cd", "Cd", "Cd", "Cd", "Cd", "Cd", "Cd", "Cd", "Cd", "Cd", "Cd", "Cd", "Cd", "Cd", "Cd", "Cd", "Cd", "Cd", "Cd", "Cd", "Cd"], "cartesian_positions_angstrom": [[1.974, 0.803, -16.958], [6.212, 8.165, -16.784], [2.596, 3.94, -16.839], [0.538, 6.153, -16.826], [7.605, 2.871, -16.715], [1.283, 9.031, -16.738], [6.785, 11.018, -16.714], [3.499, 7.04, -16.56], [4.655, 1.927, -16.488], [5.574, 4.892, -16.281], [4.055, 10.009, -15.898], [1.549, 2.269, -14.404], [0.6, 10.498, -14.318], [1.758, 7.506, -14.174], [6.466, 1.597, -14.14], [0.12, 4.963, -14.29], [3.347, 5.013, -14.229], [5.735, 6.988, -14.073], [3.771, 0.815, -13.454], [5.895, 8.32, -11.829], [7.846, 9.788, -11.85], [3.939, 9.797, -11.872], [5.867, 2.667, -11.744], [3.974, 4.206, -11.819], [7.861, 4.106, -11.82], [1.96, 8.388, -11.68], [2.039, 2.732, -11.683], [5.911, 6.99, -9.85], [1.974, 6.947, -9.823], [5.875, 1.37, -9.782], [1.986, 1.347, -9.787], [7.857, 5.616, -9.878], [7.851, 11.186, -9.846], [3.96, 5.641, -9.852], [3.94, 11.108, -9.811], [5.91, 8.287, -7.851], [1.972, 2.739, -7.856], [1.965, 8.281, -7.846], [5.897, 2.744, -7.846], [0.005, 4.18, -7.893], [3.935, 4.185, -7.884], [0.007, 9.73, -7.88], [3.935, 9.702, -7.84], [7.864, 0.04, -5.905], [5.901, 6.941, -5.891], [7.862, 5.595, -5.904], [5.899, 1.388, -5.891], [3.932, 0.044, -5.896], [1.963, 6.938, -5.886], [3.933, 5.602, -5.902], [1.967, 1.389, -5.893], [7.861, 9.732, -3.931], [5.896, 8.293, -3.931], [7.861, 4.171, -3.931], [5.896, 2.732, -3.931], [3.93, 9.732, -3.931], [1.965, 8.293, -3.931], [3.93, 4.171, -3.931], [1.965, 2.732, -3.931], [7.861, 0.049, -1.965], [5.896, 6.951, -1.965], [7.861, 5.61, -1.965], [5.896, 1.39, -1.965], [3.93, 0.049, -1.965], [1.965, 6.951, -1.965], [3.93, 5.61, -1.965], [1.965, 1.39, -1.965], [7.861, 9.732, 0.0], [5.896, 8.293, 0.0], [7.861, 4.171, 0.0], [5.896, 2.732, 0.0], [3.93, 9.732, 0.0], [1.965, 8.293, 0.0], [3.93, 4.171, 0.0], [1.965, 2.732, 0.0], [7.861, 0.049, 1.965], [5.896, 6.951, 1.965], [7.861, 5.61, 1.965], [5.896, 1.39, 1.965], [3.93, 0.049, 1.965], [1.965, 6.951, 1.965], [3.93, 5.61, 1.965], [1.965, 1.39, 1.965], [7.861, 9.732, 3.931], [5.896, 8.293, 3.931], [7.861, 4.171, 3.931], [5.896, 2.732, 3.931], [3.93, 9.732, 3.931], [1.965, 8.293, 3.931], [3.93, 4.171, 3.931], [1.965, 2.732, 3.931], [7.856, 0.04, 5.899], [5.897, 6.937, 5.884], [7.86, 5.594, 5.91], [5.894, 1.39, 5.898], [3.929, 0.043, 5.896], [1.958, 6.943, 5.893], [3.925, 5.605, 5.896], [1.959, 1.385, 5.891], [3.932, 9.707, 7.846], [3.92, 4.173, 7.861], [7.853, 9.726, 7.867], [-0.001, 4.184, 7.906], [1.959, 2.735, 7.852], [5.899, 8.274, 7.845], [5.892, 2.746, 7.866], [1.955, 8.286, 7.862], [3.939, 11.141, 9.798], [7.846, 11.168, 9.83], [3.913, 5.575, 9.848], [-0.005, 5.597, 9.911], [1.973, 1.355, 9.785], [5.877, 6.924, 9.812], [5.879, 1.401, 9.829], [1.956, 6.962, 9.857], [5.869, 8.324, 11.702], [7.831, 9.772, 11.841], [2.021, 2.673, 11.743], [2.018, 8.36, 11.783], [3.947, 9.821, 11.841], [0.015, 4.087, 11.879], [3.917, 4.214, 11.878], [5.86, 2.68, 11.86], [3.912, 0.81, 13.454], [3.428, 6.264, 13.502], [6.892, 11.517, 13.58], [6.093, 7.223, 14.121], [0.252, 4.96, 14.322], [1.45, 1.884, 14.323], [1.162, 7.821, 14.274], [5.744, 2.673, 14.987], [5.141, 10.189, 15.832], [3.344, 4.205, 15.978], [2.273, 9.726, 16.184], [4.134, 7.384, 16.315], [6.108, 5.183, 16.503], [-0.074, 0.373, 16.387], [3.375, 1.34, 16.529], [7.331, 8.47, 16.574], [0.544, 3.244, 16.757], [1.408, 6.223, 16.77], [7.638, 6.801, 19.174], [4.739, 5.809, 19.05], [1.914, 4.703, 19.259], [0.571, 9.919, 19.05], [5.552, 8.854, 19.002], [2.691, 7.895, 19.032], [1.235, 1.727, 19.216], [6.182, 0.789, 18.831], [3.414, 10.846, 19.02], [6.871, 3.769, 19.255], [4.096, 2.803, 19.018], [1.413, 6.515, 21.777], [6.483, 5.479, 21.847], [3.564, 4.451, 21.737], [2.128, 9.487, 21.83], [7.18, 8.526, 21.714], [4.297, 7.452, 21.719], [2.771, 1.393, 21.92], [-0.044, 0.362, 21.746], [4.941, 10.515, 21.621], [0.653, 3.37, 21.973], [5.658, 2.366, 21.742]]}, "structure_relaxed_in_r2scan": {"lattice_angstrom": [[7.861, 0.0, 0.0], [0.0, 11.122, 0.0], [3.765, -2.946, 41.648]], "species": ["Cd", "Cd", "Cd", "Cd", "Cd", "Cd", "Cd", "Cd", "Cd", "Cd", "Cd", "Cd", "Cd", "Cd", "Cd", "Cd", "Cd", "Cd", "Cd", "Ga", "As", "As", "Ga", "As", "As", "Ga", "Ga", "P", "P", "P", "P", "Ga", "Ga", "Ga", "Ga", "Ga", "Ga", "Ga", "Ga", "As", "As", "As", "As", "Ga", "P", "Ga", "P", "Ga", "P", "Ga", "P", "As", "Ga", "As", "Ga", "As", "Ga", "As", "Ga", "Ga", "P", "Ga", "P", "Ga", "P", "Ga", "P", "As", "Ga", "As", "Ga", "As", "Ga", "As", "Ga", "Ga", "P", "Ga", "P", "Ga", "P", "Ga", "P", "As", "Ga", "As", "Ga", "As", "Ga", "As", "Ga", "Ga", "P", "Ga", "P", "Ga", "P", "Ga", "P", "As", "As", "As", "As", "Ga", "Ga", "Ga", "Ga", "Ga", "Ga", "Ga", "Ga", "P", "P", "P", "P", "Ga", "As", "Ga", "Ga", "As", "As", "As", "Ga", "Cd", "Cd", "Cd", "Cd", "Cd", "Cd", "Cd", "Cd", "Cd", "Cd", "Cd", "Cd", "Cd", "Cd", "Cd", "Cd", "Cd", "Cd", "Cd", "Cd", "Cd", "Cd", "Cd", "Cd", "Cd", "Cd", "Cd", "Cd", "Cd", "Cd", "Cd", "Cd", "Cd", "Cd", "Cd", "Cd", "Cd", "Cd", "Cd", "Cd"], "cartesian_positions_angstrom": [[1.909, 0.807, -17.128], [6.24, 8.135, -16.866], [2.599, 4.013, -16.896], [0.51, 6.113, -16.971], [7.584, 2.862, -16.759], [1.28, 9.046, -16.771], [6.767, 10.982, -16.64], [3.518, 7.038, -16.656], [4.565, 1.884, -16.369], [5.553, 4.844, -16.19], [4.03, 9.953, -15.825], [1.612, 2.322, -14.44], [0.683, 10.517, -14.281], [1.675, 7.569, -14.25], [6.518, 1.546, -14.098], [0.132, 4.954, -14.301], [3.269, 5.102, -14.206], [5.751, 6.9, -14.043], [3.777, 0.809, -13.444], [5.9, 8.333, -11.854], [7.842, 9.812, -11.827], [3.929, 9.804, -11.873], [5.871, 2.687, -11.75], [3.962, 4.217, -11.828], [7.871, 4.107, -11.805], [1.944, 8.383, -11.707], [2.043, 2.722, -11.672], [5.909, 7.0, -9.853], [1.977, 6.954, -9.826], [5.865, 1.382, -9.778], [1.98, 1.351, -9.766], [7.858, 5.628, -9.869], [7.843, 11.198, -9.827], [3.961, 5.648, -9.852], [3.935, 11.113, -9.808], [5.912, 8.286, -7.854], [1.969, 2.75, -7.848], [1.961, 8.288, -7.85], [5.891, 2.75, -7.844], [-0.001, 4.185, -7.887], [3.933, 4.193, -7.882], [0.003, 9.734, -7.871], [3.937, 9.702, -7.84], [7.864, 0.049, -5.9], [5.901, 6.945, -5.891], [7.862, 5.603, -5.901], [5.898, 1.392, -5.892], [3.932, 0.049, -5.896], [1.963, 6.945, -5.889], [3.932, 5.61, -5.9], [1.968, 1.394, -5.892], [7.861, 9.732, -3.931], [5.896, 8.293, -3.931], [7.861, 4.171, -3.931], [5.896, 2.732, -3.931], [3.93, 9.732, -3.931], [1.965, 8.293, -3.931], [3.93, 4.171, -3.931], [1.965, 2.732, -3.931], [7.861, 0.049, -1.965], [5.896, 6.951, -1.965], [7.861, 5.61, -1.965], [5.896, 1.39, -1.965], [3.93, 0.049, -1.965], [1.965, 6.951, -1.965], [3.93, 5.61, -1.965], [1.965, 1.39, -1.965], [7.861, 9.732, 0.0], [5.896, 8.293, 0.0], [7.861, 4.171, 0.0], [5.896, 2.732, 0.0], [3.93, 9.732, 0.0], [1.965, 8.293, 0.0], [3.93, 4.171, 0.0], [1.965, 2.732, 0.0], [7.861, 0.049, 1.965], [5.896, 6.951, 1.965], [7.861, 5.61, 1.965], [5.896, 1.39, 1.965], [3.93, 0.049, 1.965], [1.965, 6.951, 1.965], [3.93, 5.61, 1.965], [1.965, 1.39, 1.965], [7.861, 9.732, 3.931], [5.896, 8.293, 3.931], [7.861, 4.171, 3.931], [5.896, 2.732, 3.931], [3.93, 9.732, 3.931], [1.965, 8.293, 3.931], [3.93, 4.171, 3.931], [1.965, 2.732, 3.931], [7.853, 0.046, 5.888], [5.894, 6.936, 5.882], [7.859, 5.6, 5.904], [5.892, 1.391, 5.895], [3.927, 0.047, 5.891], [1.958, 6.944, 5.891], [3.923, 5.607, 5.892], [1.957, 1.384, 5.888], [3.926, 9.698, 7.829], [3.914, 4.159, 7.845], [7.848, 9.718, 7.84], [-0.002, 4.18, 7.89], [1.951, 2.726, 7.847], [5.892, 8.27, 7.842], [5.893, 2.744, 7.855], [1.95, 8.277, 7.86], [3.941, 11.137, 9.772], [7.841, 11.162, 9.79], [3.91, 5.562, 9.825], [-0.018, 5.606, 9.886], [1.972, 1.347, 9.778], [5.86, 6.921, 9.802], [5.877, 1.393, 9.804], [1.955, 6.95, 9.846], [5.848, 8.274, 11.735], [7.814, 9.722, 11.76], [2.002, 2.679, 11.726], [2.01, 8.359, 11.774], [3.945, 9.817, 11.807], [-0.001, 4.091, 11.839], [3.918, 4.198, 11.852], [5.86, 2.658, 11.849], [3.957, 0.768, 13.434], [3.485, 6.29, 13.433], [6.973, 11.469, 13.501], [6.171, 7.191, 14.154], [0.328, 4.956, 14.295], [1.474, 1.88, 14.292], [1.261, 7.847, 14.338], [5.847, 2.579, 14.988], [5.141, 10.141, 15.658], [3.269, 4.221, 15.672], [2.28, 9.767, 16.245], [4.084, 7.384, 16.274], [6.041, 5.11, 16.386], [-0.068, 0.344, 16.312], [3.453, 1.38, 16.458], [7.301, 8.473, 16.611], [0.582, 3.221, 16.76], [1.318, 6.188, 16.843], [7.66, 6.921, 19.347], [4.741, 5.875, 18.947], [1.897, 4.78, 19.362], [0.548, 10.006, 19.109], [5.531, 8.927, 19.163], [2.688, 7.964, 19.181], [1.189, 1.801, 19.385], [6.194, 0.88, 18.746], [3.389, 10.927, 18.984], [6.852, 3.859, 19.25], [4.055, 2.848, 19.092], [1.462, 6.537, 21.995], [6.464, 5.487, 22.026], [3.607, 4.467, 21.896], [2.129, 9.516, 22.391], [7.17, 8.552, 21.956], [4.297, 7.485, 22.158], [2.802, 1.418, 22.295], [-0.034, 0.374, 21.958], [4.913, 10.566, 21.669], [0.701, 3.436, 22.264], [5.686, 2.372, 22.008]]}}, {"contact_face": "(10-10)", "contact_strains_percent": [-0.6, -3.8], "area_angstrom2": 65.6, "formula": "As21Cd40Ga39P18", "electron_barrier_eV": 1.16, "hole_barrier_eV": 0.65, "interface_energy_J_per_m2": 0.75, "k_mesh": [6, 2, 1], "largest_force_eV_per_angstrom": 0.068, "relaxation_settled": true, "thickest_mixed_layer_angstrom": 0.0, "contact_atoms": 40, "contact_atoms_over_3.6_angstrom_from_the_semiconductors": 24, "structure_from_the_learned_potential": {"lattice_angstrom": [[0.0, 5.561, 0.0], [-11.791, 0.0, 0.0], [0.463, -2.774, 39.177]], "species": ["Cd", "Cd", "Cd", "Cd", "Cd", "Cd", "Cd", "Cd", "Cd", "Cd", "Cd", "Cd", "Ga", "As", "As", "As", "Ga", "Ga", "P", "P", "P", "Ga", "Ga", "Ga", "Ga", "Ga", "Ga", "As", "As", "As", "Ga", "P", "Ga", "P", "Ga", "P", "As", "Ga", "As", "Ga", "As", "Ga", "Ga", "P", "Ga", "P", "Ga", "P", "As", "Ga", "As", "Ga", "As", "Ga", "Ga", "P", "Ga", "P", "Ga", "P", "As", "Ga", "As", "Ga", "As", "Ga", "Ga", "P", "Ga", "P", "Ga", "P", "As", "As", "As", "Ga", "Ga", "Ga", "Ga", "Ga", "Ga", "P", "P", "P", "Ga", "Ga", "As", "As", "As", "Ga", "Cd", "Cd", "Cd", "Cd", "Cd", "Cd", "Cd", "Cd", "Cd", "Cd", "Cd", "Cd", "Cd", "Cd", "Cd", "Cd", "Cd", "Cd", "Cd", "Cd", "Cd", "Cd", "Cd", "Cd", "Cd", "Cd", "Cd", "Cd"], "cartesian_positions_angstrom": [[-8.337, 0.654, -16.497], [-11.336, 0.663, -16.473], [-5.457, 5.611, -16.457], [-2.42, 5.632, -16.482], [-11.33, 3.779, -14.796], [-8.29, 3.788, -14.8], [-5.394, 2.817, -14.767], [-2.436, 2.82, -14.774], [-9.813, 1.233, -14.012], [-3.917, 5.669, -13.986], [-0.908, 0.692, -13.589], [-6.937, 0.698, -13.589], [-9.811, 2.745, -11.789], [-0.004, 4.238, -11.88], [-7.833, 4.239, -11.875], [-3.921, 4.15, -11.833], [-1.919, 2.708, -11.804], [-5.923, 2.708, -11.802], [-9.819, 1.415, -9.813], [-1.964, 1.377, -9.832], [-5.883, 1.378, -9.83], [-3.925, 5.576, -9.83], [-11.775, 5.613, -9.842], [-7.864, 5.613, -9.84], [-1.96, 2.728, -7.863], [-5.89, 2.73, -7.862], [-9.821, 2.735, -7.84], [-11.785, 4.17, -7.878], [-7.856, 4.17, -7.876], [-3.924, 4.162, -7.858], [-7.855, 0.041, -5.9], [-9.824, 1.381, -5.889], [-3.928, 0.045, -5.895], [-5.894, 1.388, -5.897], [-0.001, 0.04, -5.9], [-1.963, 1.388, -5.897], [-7.861, 4.171, -3.931], [-9.826, 2.732, -3.931], [-3.93, 4.171, -3.931], [-5.896, 2.732, -3.931], [0.0, 4.171, -3.931], [-1.965, 2.732, -3.931], [-7.861, 0.049, -1.965], [-9.826, 1.39, -1.965], [-3.93, 0.049, -1.965], [-5.896, 1.39, -1.965], [0.0, 0.049, -1.965], [-1.965, 1.39, -1.965], [-7.861, 4.171, 0.0], [-9.826, 2.732, 0.0], [-3.93, 4.171, 0.0], [-5.896, 2.732, 0.0], [0.0, 4.171, 0.0], [-1.965, 2.732, 0.0], [-7.861, 0.049, 1.965], [-9.826, 1.39, 1.965], [-3.93, 0.049, 1.965], [-5.896, 1.39, 1.965], [0.0, 0.049, 1.965], [-1.965, 1.39, 1.965], [-7.861, 4.171, 3.931], [-9.826, 2.732, 3.931], [-3.93, 4.171, 3.931], [-5.896, 2.732, 3.931], [0.0, 4.171, 3.931], [-1.965, 2.732, 3.931], [-7.865, 0.043, 5.896], [-9.83, 1.386, 5.894], [-3.938, 0.038, 5.902], [-5.899, 1.386, 5.894], [-0.0, 0.039, 5.902], [-1.969, 1.378, 5.886], [-7.866, 4.159, 7.86], [-11.798, 4.167, 7.878], [-3.935, 4.167, 7.88], [-1.971, 2.732, 7.835], [-9.83, 2.727, 7.859], [-5.901, 2.726, 7.86], [-0.02, 5.61, 9.841], [-3.931, 5.61, 9.844], [-7.87, 5.574, 9.832], [-9.83, 1.373, 9.826], [-5.91, 1.374, 9.828], [-1.976, 1.41, 9.806], [-9.872, 2.704, 11.796], [-5.867, 2.708, 11.798], [-7.871, 4.147, 11.834], [-11.784, 4.232, 11.876], [-3.954, 4.236, 11.882], [-1.974, 2.741, 11.778], [-10.888, 0.705, 13.583], [-4.861, 0.702, 13.593], [-7.88, 5.697, 13.969], [-1.977, 1.23, 14.002], [-9.355, 2.833, 14.767], [-6.399, 2.832, 14.766], [-3.504, 3.778, 14.796], [-0.465, 3.796, 14.787], [-6.337, 5.609, 16.443], [-9.375, 5.64, 16.469], [-0.458, 0.679, 16.478], [-3.455, 0.65, 16.489], [-4.946, 3.071, 17.425], [-7.88, 2.887, 17.412], [-10.816, 3.128, 17.418], [-1.986, 3.272, 17.374], [-4.924, 0.252, 19.107], [-7.872, 0.234, 19.108], [-10.816, 0.276, 19.127], [-1.976, 0.265, 19.108], [-6.413, 3.037, 20.064], [-9.362, 3.044, 20.067], [-0.518, 3.056, 20.046], [-3.462, 3.018, 20.058], [-6.392, 0.304, 21.748], [-9.351, 0.49, 21.793], [-0.522, 0.335, 21.752], [-3.459, 0.109, 21.763]]}, "structure_relaxed_in_r2scan": {"lattice_angstrom": [[0.0, 5.561, 0.0], [-11.791, 0.0, 0.0], [1.102, -2.78, 39.525]], "species": ["Cd", "Cd", "Cd", "Cd", "Cd", "Cd", "Cd", "Cd", "Cd", "Cd", "Cd", "Cd", "Ga", "As", "As", "As", "Ga", "Ga", "P", "P", "P", "Ga", "Ga", "Ga", "Ga", "Ga", "Ga", "As", "As", "As", "Ga", "P", "Ga", "P", "Ga", "P", "As", "Ga", "As", "Ga", "As", "Ga", "Ga", "P", "Ga", "P", "Ga", "P", "As", "Ga", "As", "Ga", "As", "Ga", "Ga", "P", "Ga", "P", "Ga", "P", "As", "Ga", "As", "Ga", "As", "Ga", "Ga", "P", "Ga", "P", "Ga", "P", "As", "As", "As", "Ga", "Ga", "Ga", "Ga", "Ga", "Ga", "P", "P", "P", "Ga", "Ga", "As", "As", "As", "Ga", "Cd", "Cd", "Cd", "Cd", "Cd", "Cd", "Cd", "Cd", "Cd", "Cd", "Cd", "Cd", "Cd", "Cd", "Cd", "Cd", "Cd", "Cd", "Cd", "Cd", "Cd", "Cd", "Cd", "Cd", "Cd", "Cd", "Cd", "Cd"], "cartesian_positions_angstrom": [[-8.529, 0.641, -16.522], [-11.52, 0.668, -16.46], [-5.647, 5.634, -16.467], [-2.59, 5.647, -16.524], [-11.538, 3.714, -14.817], [-8.522, 3.742, -14.78], [-5.565, 2.842, -14.785], [-2.632, 2.848, -14.771], [-9.935, 1.167, -13.977], [-4.048, 5.642, -14.007], [-1.053, 0.708, -13.569], [-7.025, 0.678, -13.58], [-9.843, 2.728, -11.805], [-0.016, 4.263, -11.884], [-7.843, 4.242, -11.864], [-3.924, 4.115, -11.834], [-1.895, 2.689, -11.771], [-5.942, 2.693, -11.793], [-9.822, 1.436, -9.784], [-1.971, 1.382, -9.789], [-5.887, 1.371, -9.815], [-3.922, 5.576, -9.85], [-11.774, 5.635, -9.842], [-7.877, 5.626, -9.836], [-1.964, 2.745, -7.847], [-5.893, 2.739, -7.863], [-9.826, 2.756, -7.827], [-11.79, 4.187, -7.874], [-7.858, 4.181, -7.871], [-3.93, 4.173, -7.862], [-7.856, 0.05, -5.897], [-9.824, 1.389, -5.889], [-3.931, 0.051, -5.895], [-5.895, 1.393, -5.9], [-0.002, 0.051, -5.897], [-1.966, 1.393, -5.893], [-7.861, 4.171, -3.931], [-9.826, 2.732, -3.931], [-3.93, 4.171, -3.931], [-5.896, 2.732, -3.931], [0.0, 4.171, -3.931], [-1.965, 2.732, -3.931], [-7.861, 0.049, -1.965], [-9.826, 1.39, -1.965], [-3.93, 0.049, -1.965], [-5.896, 1.39, -1.965], [0.0, 0.049, -1.965], [-1.965, 1.39, -1.965], [-7.861, 4.171, 0.0], [-9.826, 2.732, 0.0], [-3.93, 4.171, 0.0], [-5.896, 2.732, 0.0], [0.0, 4.171, 0.0], [-1.965, 2.732, 0.0], [-7.861, 0.049, 1.965], [-9.826, 1.39, 1.965], [-3.93, 0.049, 1.965], [-5.896, 1.39, 1.965], [0.0, 0.049, 1.965], [-1.965, 1.39, 1.965], [-7.861, 4.171, 3.931], [-9.826, 2.732, 3.931], [-3.93, 4.171, 3.931], [-5.896, 2.732, 3.931], [0.0, 4.171, 3.931], [-1.965, 2.732, 3.931], [-7.87, 0.052, 5.894], [-9.836, 1.392, 5.896], [-3.945, 0.051, 5.896], [-5.907, 1.393, 5.901], [-0.009, 0.052, 5.896], [-1.977, 1.39, 5.892], [-7.879, 4.173, 7.862], [-11.81, 4.188, 7.874], [-3.952, 4.184, 7.873], [-1.984, 2.759, 7.829], [-9.845, 2.745, 7.849], [-5.916, 2.74, 7.863], [-0.045, 5.634, 9.84], [-3.939, 5.627, 9.84], [-7.893, 5.574, 9.851], [-9.846, 1.378, 9.791], [-5.93, 1.371, 9.814], [-1.995, 1.437, 9.785], [-9.93, 2.684, 11.773], [-5.883, 2.691, 11.792], [-7.902, 4.114, 11.835], [-11.807, 4.258, 11.877], [-3.983, 4.24, 11.868], [-1.984, 2.726, 11.809], [-10.769, 0.689, 13.588], [-4.801, 0.674, 13.605], [-7.776, 5.66, 14.002], [-1.889, 1.132, 13.975], [-9.235, 2.876, 14.754], [-6.304, 2.844, 14.765], [-3.348, 3.695, 14.769], [-0.335, 3.713, 14.787], [-6.211, 5.65, 16.499], [-9.256, 5.692, 16.525], [-0.337, 0.642, 16.501], [-3.319, 0.584, 16.534], [-4.777, 3.069, 17.476], [-7.713, 2.95, 17.493], [-10.649, 3.118, 17.492], [-1.828, 3.217, 17.477], [-4.738, 0.301, 19.257], [-7.679, 0.296, 19.234], [-10.628, 0.268, 19.266], [-1.786, 0.258, 19.254], [-6.178, 3.116, 20.253], [-9.13, 3.073, 20.278], [-0.285, 3.014, 20.239], [-3.235, 3.044, 20.286], [-6.125, 0.377, 22.021], [-9.066, 0.448, 22.002], [-0.249, 0.256, 21.999], [-3.19, 0.146, 21.998]]}}, {"contact_face": "(10-10)", "contact_strains_percent": [2.0, -6.2], "area_angstrom2": 65.6, "formula": "As22Cd37Ga39P18", "electron_barrier_eV": 1.25, "hole_barrier_eV": 0.56, "interface_energy_J_per_m2": 0.65, "rough_electron_barriers_at_the_semiconductors_upper_and_lower_faces_from_the_field_in_its_middle_eV": [1.19, 1.31], "k_mesh": [6, 2, 1], "largest_force_eV_per_angstrom": 0.044, "relaxation_settled": true, "thickest_mixed_layer_angstrom": 0.0, "contact_atoms": 37, "contact_atoms_over_3.6_angstrom_from_the_semiconductors": 24, "structure_from_the_learned_potential": {"lattice_angstrom": [[0.0, 5.561, 0.0], [-11.791, 0.0, 0.0], [3.571, 1.721, 39.227]], "species": ["Cd", "Cd", "Cd", "Cd", "Cd", "Cd", "Cd", "Cd", "As", "Cd", "Cd", "As", "Ga", "As", "Ga", "As", "Ga", "P", "P", "P", "Ga", "Ga", "Ga", "Ga", "Ga", "Ga", "As", "As", "As", "Ga", "P", "Ga", "P", "Ga", "P", "As", "Ga", "As", "Ga", "As", "Ga", "Ga", "P", "Ga", "P", "Ga", "P", "As", "Ga", "As", "Ga", "As", "Ga", "Ga", "P", "Ga", "P", "Ga", "P", "As", "Ga", "As", "Ga", "As", "Ga", "Ga", "P", "Ga", "P", "Ga", "P", "As", "As", "As", "Ga", "Ga", "Ga", "Ga", "Ga", "Ga", "P", "P", "P", "Ga", "As", "As", "As", "Ga", "Ga", "Cd", "Cd", "Cd", "Cd", "Cd", "Cd", "Cd", "Cd", "Cd", "Cd", "Cd", "Cd", "Cd", "Cd", "Cd", "Cd", "Cd", "Cd", "Cd", "Cd", "Cd", "Cd", "Cd", "Cd", "Cd", "Cd", "Cd"], "cartesian_positions_angstrom": [[-11.571, 1.639, -16.477], [-4.805, 1.116, -16.942], [-4.503, 3.889, -16.398], [-10.558, 4.429, -16.212], [-1.66, 3.852, -15.401], [-9.43, 2.369, -14.461], [-6.142, 1.939, -14.344], [-8.226, 5.24, -14.086], [-1.874, 1.713, -13.92], [-3.902, 0.063, -14.138], [-11.37, 0.427, -13.644], [-7.853, 4.138, -11.783], [-9.842, 2.708, -11.727], [-11.743, 4.207, -11.788], [-5.852, 2.739, -11.788], [-3.947, 4.235, -11.89], [-1.966, 2.821, -11.746], [-1.956, 1.402, -9.832], [-5.888, 1.391, -9.843], [-9.822, 1.368, -9.794], [-7.853, 5.612, -9.834], [-3.924, 5.612, -9.881], [0.004, 5.596, -9.809], [-5.882, 2.738, -7.872], [-1.967, 2.727, -7.861], [-9.819, 2.744, -7.852], [-7.848, 4.172, -7.867], [-11.796, 4.165, -7.844], [-3.921, 4.181, -7.892], [-7.854, 0.046, -5.899], [-9.822, 1.388, -5.892], [-3.93, 0.037, -5.908], [-5.89, 1.391, -5.902], [-0.0, 0.047, -5.893], [-1.968, 1.387, -5.892], [-7.861, 4.171, -3.931], [-9.826, 2.732, -3.931], [-3.93, 4.171, -3.931], [-5.896, 2.732, -3.931], [0.0, 4.171, -3.931], [-1.965, 2.732, -3.931], [-7.861, 0.049, -1.965], [-9.826, 1.39, -1.965], [-3.93, 0.049, -1.965], [-5.896, 1.39, -1.965], [0.0, 0.049, -1.965], [-1.965, 1.39, -1.965], [-7.861, 4.171, 0.0], [-9.826, 2.732, 0.0], [-3.93, 4.171, 0.0], [-5.896, 2.732, 0.0], [0.0, 4.171, 0.0], [-1.965, 2.732, 0.0], [-7.861, 0.049, 1.965], [-9.826, 1.39, 1.965], [-3.93, 0.049, 1.965], [-5.896, 1.39, 1.965], [0.0, 0.049, 1.965], [-1.965, 1.39, 1.965], [-7.861, 4.171, 3.931], [-9.826, 2.732, 3.931], [-3.93, 4.171, 3.931], [-5.896, 2.732, 3.931], [0.0, 4.171, 3.931], [-1.965, 2.732, 3.931], [-7.868, 0.042, 5.898], [-9.834, 1.387, 5.896], [-3.93, 0.045, 5.889], [-5.9, 1.381, 5.893], [-0.006, 0.037, 5.908], [-1.966, 1.391, 5.903], [-7.866, 4.162, 7.858], [-11.798, 4.173, 7.89], [-3.939, 4.165, 7.841], [-1.966, 2.734, 7.877], [-9.835, 2.728, 7.868], [-5.904, 2.729, 7.858], [-3.949, 5.613, 9.784], [-7.851, 5.574, 9.834], [-0.02, 5.601, 9.874], [-9.823, 1.351, 9.819], [-1.988, 1.394, 9.856], [-5.914, 1.407, 9.841], [-9.787, 2.686, 11.762], [-7.874, 4.201, 11.858], [-3.922, 4.252, 11.775], [-0.015, 4.103, 11.83], [-2.037, 2.711, 11.848], [-5.847, 2.786, 11.806], [-4.285, 0.65, 13.444], [-8.486, 6.085, 13.591], [-11.573, 5.191, 14.166], [-6.149, 2.482, 14.582], [-10.488, 2.343, 14.47], [-1.884, 1.886, 14.432], [-6.167, 5.167, 15.507], [-3.16, 5.019, 15.97], [-9.174, 4.308, 16.11], [-3.113, 2.3, 17.296], [-8.253, 1.472, 16.471], [-12.348, 3.589, 16.584], [-5.998, 3.176, 17.615], [-11.991, 0.811, 16.757], [-5.148, 0.404, 18.198], [-8.974, 2.951, 18.817], [-3.892, 3.892, 19.953], [-9.764, 0.13, 18.674], [-2.953, 1.131, 20.316], [-12.043, 2.08, 19.438], [-6.452, 1.985, 20.375], [-12.926, 4.809, 19.194], [-7.096, 4.816, 20.224], [-9.683, 1.397, 21.364], [-4.45, 2.485, 22.506], [-10.584, 4.161, 21.157], [-3.905, 5.252, 22.722]]}, "structure_relaxed_in_r2scan": {"lattice_angstrom": [[0.0, 5.561, 0.0], [-11.791, 0.0, 0.0], [3.435, 1.656, 39.44]], "species": ["Cd", "Cd", "Cd", "Cd", "Cd", "Cd", "Cd", "Cd", "As", "Cd", "Cd", "As", "Ga", "As", "Ga", "As", "Ga", "P", "P", "P", "Ga", "Ga", "Ga", "Ga", "Ga", "Ga", "As", "As", "As", "Ga", "P", "Ga", "P", "Ga", "P", "As", "Ga", "As", "Ga", "As", "Ga", "Ga", "P", "Ga", "P", "Ga", "P", "As", "Ga", "As", "Ga", "As", "Ga", "Ga", "P", "Ga", "P", "Ga", "P", "As", "Ga", "As", "Ga", "As", "Ga", "Ga", "P", "Ga", "P", "Ga", "P", "As", "As", "As", "Ga", "Ga", "Ga", "Ga", "Ga", "Ga", "P", "P", "P", "Ga", "As", "As", "As", "Ga", "Ga", "Cd", "Cd", "Cd", "Cd", "Cd", "Cd", "Cd", "Cd", "Cd", "Cd", "Cd", "Cd", "Cd", "Cd", "Cd", "Cd", "Cd", "Cd", "Cd", "Cd", "Cd", "Cd", "Cd", "Cd", "Cd", "Cd", "Cd"], "cartesian_positions_angstrom": [[-11.439, 1.617, -16.671], [-4.503, 1.009, -16.859], [-4.548, 3.785, -16.243], [-10.588, 4.419, -16.332], [-1.603, 3.688, -15.531], [-9.569, 2.41, -14.389], [-6.204, 1.894, -14.367], [-8.382, 5.303, -14.084], [-1.859, 1.703, -13.862], [-3.931, 0.105, -14.024], [-11.455, 0.26, -13.812], [-7.851, 4.177, -11.791], [-9.829, 2.754, -11.664], [-11.758, 4.216, -11.772], [-5.876, 2.715, -11.834], [-3.96, 4.218, -11.846], [-1.965, 2.829, -11.722], [-1.97, 1.41, -9.814], [-5.896, 1.411, -9.841], [-9.823, 1.372, -9.775], [-7.847, 5.625, -9.822], [-3.942, 5.624, -9.861], [-0.005, 5.618, -9.802], [-5.889, 2.745, -7.869], [-1.975, 2.736, -7.849], [-9.824, 2.753, -7.839], [-7.854, 4.178, -7.862], [-11.8, 4.173, -7.844], [-3.93, 4.187, -7.879], [-7.855, 0.053, -5.896], [-9.824, 1.39, -5.888], [-3.934, 0.046, -5.901], [-5.893, 1.396, -5.9], [-0.002, 0.053, -5.889], [-1.97, 1.39, -5.888], [-7.861, 4.171, -3.931], [-9.826, 2.732, -3.931], [-3.93, 4.171, -3.931], [-5.896, 2.732, -3.931], [0.0, 4.171, -3.931], [-1.965, 2.732, -3.931], [-7.861, 0.049, -1.965], [-9.826, 1.39, -1.965], [-3.93, 0.049, -1.965], [-5.896, 1.39, -1.965], [0.0, 0.049, -1.965], [-1.965, 1.39, -1.965], [-7.861, 4.171, 0.0], [-9.826, 2.732, 0.0], [-3.93, 4.171, 0.0], [-5.896, 2.732, 0.0], [0.0, 4.171, 0.0], [-1.965, 2.732, 0.0], [-7.861, 0.049, 1.965], [-9.826, 1.39, 1.965], [-3.93, 0.049, 1.965], [-5.896, 1.39, 1.965], [0.0, 0.049, 1.965], [-1.965, 1.39, 1.965], [-7.861, 4.171, 3.931], [-9.826, 2.732, 3.931], [-3.93, 4.171, 3.931], [-5.896, 2.732, 3.931], [0.0, 4.171, 3.931], [-1.965, 2.732, 3.931], [-7.856, 0.049, 5.887], [-9.822, 1.388, 5.893], [-3.92, 0.053, 5.876], [-5.889, 1.385, 5.891], [0.007, 0.044, 5.895], [-1.954, 1.39, 5.898], [-7.845, 4.16, 7.84], [-11.777, 4.171, 7.868], [-3.918, 4.166, 7.822], [-1.948, 2.738, 7.863], [-9.814, 2.731, 7.856], [-5.883, 2.733, 7.849], [-3.913, 5.621, 9.752], [-7.829, 5.578, 9.804], [0.012, 5.621, 9.828], [-9.792, 1.358, 9.803], [-1.953, 1.401, 9.836], [-5.886, 1.394, 9.821], [-9.746, 2.68, 11.759], [-7.83, 4.201, 11.815], [-3.871, 4.228, 11.717], [0.047, 4.132, 11.772], [-1.948, 2.722, 11.827], [-5.803, 2.779, 11.764], [-4.44, 0.456, 13.505], [-8.547, 5.979, 13.631], [-11.525, 5.216, 14.127], [-6.11, 2.516, 14.551], [-10.466, 2.379, 14.454], [-1.97, 1.787, 14.346], [-6.275, 5.162, 15.596], [-3.242, 4.947, 15.973], [-9.233, 4.406, 16.195], [-3.203, 2.18, 17.031], [-8.261, 1.628, 16.461], [-12.433, 3.612, 16.511], [-5.921, 3.134, 17.719], [-11.895, 0.842, 16.758], [-5.124, 0.361, 18.259], [-8.973, 3.024, 18.924], [-3.705, 3.875, 20.107], [-9.675, 0.24, 18.78], [-3.057, 1.104, 20.436], [-12.303, 2.225, 19.427], [-6.424, 1.922, 20.536], [-12.836, 4.973, 19.195], [-6.92, 4.742, 20.354], [-10.03, 1.448, 21.555], [-4.415, 2.512, 22.686], [-10.61, 4.209, 21.229], [-4.104, 5.288, 22.95]]}}], "notes_on_the_results": {"notes": ["the chemical potentials given are in the middle of the range that the two crystals allow; the search could add or remove atoms at those, as if from a reservoir, and the interface energy includes what that gained; had the two crystals been their only source, with pure elements left over, the same cells would give about 1.1 J/m², or less if those elements reacted in turn", "in cell 4 the thin contact has sheared, changed its structure or lost its order, as most atoms in its middle have left its crystal's sites, and the interface energy includes what that gained"]}, "run_times": ["structure search with the learned potential PET-MAD, 5 runs (116 to 165 atoms): 525 to 854 s each on 16 vCPUs (AMD EPYC).", "r²SCAN relaxation in our DFT code, 4 runs (116 to 163 atoms): 336 to 629 s each on 16 vCPUs (AMD EPYC, Intel Xeon).", "r²SCAN single point in our DFT code (150 atoms): 492 s on 60 vCPUs (AMD EPYC).", "r²SCAN single point in our DFT code (163 atoms): 166 s on 60 vCPUs (Intel Xeon).", "r²SCAN single point in our DFT code, 2 runs (116 to 118 atoms): 218 to 221 s each on 16 vCPUs (AMD EPYC, Intel Xeon)."]}